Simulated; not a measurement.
{"step": "Pt(CH3)3(Cp)* → Pt(CH3)2(Cp)* + CH3*", "abbreviations": {"Cp": "cyclopentadienyl, C5H5"}, "face": "Pt(111)", "about": "Part of a network of reactions for the thermal atomic layer deposition of Pt on itself. The slab was cut from the crystal at rev-vdW-DF2's lattice (a = 3.954 Å), and is 6.8 Å thick, with its lowest 50% of atoms held. In rev-vdW-DF2's tests of this slab with Cl, CO and an adatom, a finer k-mesh than the energies' moved an energy of adsorption by up to 0.02 eV (1.5%), a wider cell (where the site was the same) by 0.03 eV (1.7%), and more held layers by 0.04 eV (2.7%), where the percentages are of those energies' mean size.", "method": "Plane-wave PAW DFT in our DFT code. rev-vdW-DF2 made the structures and vibrations, from starts that learned potentials proposed, and r²SCAN+rVV10, optB88-vdW and RPBE are single points on those structures. optB88-vdW is close kin to rev-vdW-DF2, so their agreement shows little, and RPBE has no dispersion, so it binds large fragments too weakly. A star marks what is adsorbed. Each fragment is alone in its cell on a clean face, where a film that grows is crowded and rough. Energies are electronic, with no zero-point energy unless they say so. The slab is Pt76, with its lowest 38 atoms held, in a cell of 1.29 nm² by 27.5 Å, with a dipole correction. Its k-mesh is 2×2 shifted for structures and 3×3 shifted for energies, which are extrapolated from a Gaussian smearing of 0.2 eV. Each energy had a search for lower electronic states. rev-vdW-DF2's also tested for a magnet, and the other methods have spin only where it found one. Wavenumbers are with the slab held still, so by the reduced mass the stretch of a bond to one of its atoms is too low, by up to about half where that atom is much the lighter. Reactants and products are each at their lowest found, and apart, from runs that aren't among those timed here. For a metal complex that any cycle doses, a whole silane, H2, O2, O3 and N2O, that is only among the forms in which it lands from the gas. Free molecules and solids were relaxed in rev-vdW-DF2 too, in cells and meshes of their own, and each method has one cutoff for them and the slab. Atoms count as bonded within 1.22 times the sum of their covalent radii plus 0.1 Å, and hollows of different stacking aren't told apart.", "search": "The learned potential PET-MAD began 36 scans and 80 guesses with the bonds half made, and refined the lowest, which it also tried at 24 other places. Another learned potential climbed from 32 copies of the lowest tops. DFT tried 2 of the lowest paths, and a lower one may exist. Moves between sites and conformers are taken to be faster than the step. One calculator jumped between all these structures, which is the likely cause of any warning on its trajectory's energy.", "known_errors": ["Against 15 barriers of small molecules on Ru, Rh, Ir and NiAl, derived from measurements (three are those of functionals that match molecular beams, one of them RPBE), the mean absolute error was 0.41 eV (46% of the mean size) in rev-vdW-DF2, 0.50 (55%) in r²SCAN+rVV10, 0.35 (39%) in optB88-vdW and 0.16 (18%) in RPBE. On average rev-vdW-DF2 put the 7 from the gas 0.56 eV (77%) too low, the 5 splittings on the surface 0.29 eV (31%) too low and the 3 recombinations 0.28 eV (22%) too high. In rev-vdW-DF2, 29 differences between them of over 0.2 eV (0.87 on average) were 58% off, and 86% had the right sign. So rev-vdW-DF2 missed our pass mark (0.2 eV and 25%, with differences under 50% off and 85% right in sign). RPBE met it. Trends between faces are barely tested. No measured case had a halogen, a precursor or a large ligand, or was on Mo or a silicide.", "In all 26 whole reactions that were checked against tabulated enthalpies (of metal halides, carbonyls and RuO₄), all four methods put the way from the gaseous precursor to the film too far uphill, by a mean 1.6 to 1.9 eV a molecule (47% to 57% of the mean size). Their spread doesn't show this error, and how it's shared among the steps is unknown.", "A random 162 steps were searched again on PET-MAD alone, about three times as hard and from another seed. In rev-vdW-DF2 its top was over 0.1 eV lower (about 14% of a typical barrier) in 24, and that much higher in 11. Only 10 of the lower ones were converged saddles that lead to the products, and those were at most 0.5 eV lower.", "As a test of the program alone, VASP made r²SCAN+rVV10 single points on the same structures for 1099 steps of smaller fragments without spin. Its barriers differed from our DFT code's by a mean 0.004 eV (0.6% of their mean size), and by at most 0.03."], "outcome": "The top is a saddle that was converged on DFT's forces, with a negative curvature along its mode. DFT relaxations from its two sides gave the structures before and after it. Those could stop at 0.05 eV/Å, so either may be a shelf and no true minimum.", "top_above_the_reactants_eV": {"r²SCAN+rVV10": 1.33, "optB88-vdW": 1.45, "RPBE": 1.48}, "top_above_the_free_molecule_eV": {"r²SCAN+rVV10": -0.33, "optB88-vdW": 0.16, "RPBE": 1.73, "signs": "differ"}, "reaction_energy_eV": {"rev-vdW-DF2": -2.21, "r²SCAN+rVV10": -2.52, "optB88-vdW": -2.16, "RPBE": -1.43, "range": "1.09 eV, 52% of their mean size (0.36 eV without RPBE)", "signs": "agree"}, "rates": {"about": "By transition-state theory, at kT/h over the highest in free energy of the top and the two sides, with no tunnelling, diffusion or count of equivalent paths. Where two fragments meet, a constant is per site, and is to be multiplied by both coverages. The adsorbate's atoms vibrate harmonically on a rigid slab, with imaginary modes and those under 50 cm⁻¹ raised to that, which understates the entropy of what is loosely bound.", "°C": [200, 300, 400], "forward": {"rev-vdW-DF2_zero_point_change_to_the_top_eV": -0.15, "rev-vdW-DF2_prefactor_over_the_top_at_300_°C_per_s": "1.6e+14", "log10_rate_constant_per_s": {"rev-vdW-DF2": [-0.3, 2.4, 4.2], "r²SCAN+rVV10": [1.4, 3.8, 5.5], "optB88-vdW": [0.2, 2.8, 4.6], "RPBE": [-0.2, 2.5, 4.4], "range": [1.7, 1.4, 1.3], "range_without_RPBE": [1.7, 1.4, 1.3]}}, "backward": {"rev-vdW-DF2_zero_point_change_to_the_top_eV": -0.14, "rev-vdW-DF2_prefactor_over_the_top_at_300_°C_per_s": "7.0e+14", "log10_rate_constant_per_s": {"rev-vdW-DF2": [-23.3, -16.5, -11.7], "r²SCAN+rVV10": [-24.8, -17.8, -12.8], "optB88-vdW": [-22.2, -15.6, -10.9], "RPBE": [-14.8, -9.5, -5.7], "range": [10.0, 8.3, 7.1], "range_without_RPBE": [2.6, 2.2, 1.9]}}, "from_the_gas": {"about": "Of an ideal gas that is trapped at every collision, and then either leaves or takes this step, on 15 sites a nm².", "collisions_per_site_and_s_at_10_Pa": [4600.0, 4200.0, 3900.0], "log10_chance_per_collision": {"rev-vdW-DF2": [-5.1, -4.8, -4.5], "r²SCAN+rVV10": [-0.1, -0.3, -0.5], "optB88-vdW": [-4.6, -4.3, -4.1], "RPBE": [-21.3, -18.1, -15.8], "range": [21.2, 17.8, 15.3], "range_without_RPBE": [5.0, 4.5, 4.0]}}}, "in_rev-vdW-DF2": {"apart": {"Pt(CH3)3(Cp)*": "C to 1 Pt (×3)", "Pt(CH3)2(Cp)*": "Pt to 3 Pt; C to 1 Pt (×4)", "CH3*": "C to 1 Pt"}, "along_the_path": {"before": {"eV_against_the_top_on_the_structures_mesh": -1.38, "parting_Pt1–C6_Å": 2.06, "bonded": "C to 1 Pt (×4)"}, "top": {"eV_against_the_top_on_the_structures_mesh": 0.0, "parting_Pt1–C6_Å": 3.42, "bonded": "C to 1 Pt (×4)"}, "after": {"eV_against_the_top_on_the_structures_mesh": -1.91, "parting_Pt1–C6_Å": 4.65, "bonded": "C to 1 Pt (×5)"}}, "at_the_top": {"bonds_to_the_slab_Å": {"C16–Pt(s)": [2.18], "C18–Pt(s)": [2.19], "C20–Pt(s)": [2.21], "C22–Pt(s)": [2.13]}, "own_bonds_Å": {"Pt1–C2": 2.02, "Pt1–C10": 2.02, "Pt1–C14": 2.16, "Pt1–C16": 2.38, "C14–C16": 1.48, "C18–C20": 1.44}, "bader_charge_e": 0.27, "bader_charges_e": {"Pt1": 0.28, "C2": -0.05, "C6": -0.12, "C10": -0.13, "C14": -0.06, "C16": -0.15, "C18": -0.07, "C20": -0.07, "C22": -0.04}, "work_function_eV": {"clean": 5.95, "with_it": 4.51}, "d_band_centre_of_the_bonded_atoms_when_clean_eV": -2.18, "moment_of_the_cell_μB": 0.98, "largest_move_of_a_slab_atom_Å": 0.17, "wavenumbers_cm-1": "45i 24 39 50 66 74 79 90 93 94 101 125 148 157 174 179 201 248 341 382 408 541 558 573 603 616 727 740 753 778 783 809 816 840 853 896 906 923 946 966 1021 1035 1186 1216 1226 1232 1252 1301 1340 1351 1356 1380 1396 1401 1410 2915 2923 2988 3004 3007 3012 3019 3027 3039 3042 3086 3097 3173 3193", "structure_Å": "Pt1 0.00 0.00 4.44; C2 -1.86 0.79 4.53; H3 -1.77 1.86 4.76; H4 -2.34 0.63 3.55; H5 -2.41 0.26 5.32; C6 -1.70 -2.94 4.06; H7 -2.63 -2.42 3.83; H8 -1.41 -3.11 5.09; H9 -1.18 -3.48 3.26; C10 0.38 0.46 6.37; H11 -0.06 -0.34 6.99; H12 1.48 0.47 6.50; H13 -0.04 1.42 6.67; C14 0.37 0.75 2.44; H15 -0.30 1.61 2.34; C16 -0.02 -0.64 2.14; H17 -0.97 -1.10 2.44; C18 1.24 -1.44 2.17; H19 1.27 -2.46 2.55; C20 2.35 -0.53 2.18; H21 3.34 -0.77 2.56; C22 1.82 0.87 2.15; H23 2.40 1.65 2.67; Pt(s) -0.49 -0.33 0.04; Pt(s) 2.15 -1.43 0.17; Pt(s) 1.85 1.41 0.09"}}, "notes": ["Pt(CH3)3(Cp)* is taken as it lands from the gas, with no full bond from its Pt to the slab. A form with one may be much lower, and may be the one in which it lands on another face.", "In RPBE the reactant lies above the free molecule at this structure, so that method's rates here mean little."], "doubts": ["Some of these results are doubtful; see the notes after them."], "notes_on_the_results": {"doubts": ["Pt(CH3)2(Cp)* has a ring that lies on the slab, and holds its Pt by only one carbon, so it's well on the way to splitting."]}, "run_times": ["a search for a fragment's poses with the learned potential PET-MAD (99 atoms): 1,428 s on 16 vCPUs (Intel Xeon).", "a search for a step's saddles with the learned potential PET-MAD (99 atoms): 4,312 s on 16 vCPUs (Intel Xeon).", "rev-vdW-DF2 search for a saddle and its ends in our DFT code, with the learned potential PET-MAD choosing the steps, 3 runs (99 atoms): 1,316 to 8,955 s each on 16 vCPUs (AMD EPYC, Intel Xeon).", "rev-vdW-DF2 relaxation of a slab in our DFT code (76 atoms): 85 s on 16 vCPUs (Intel Xeon).", "rev-vdW-DF2 single point on a slab in our DFT code, with a search for lower electronic states, 3 runs (76 to 99 atoms): 122 to 1,345 s each on 16 vCPUs (Intel Xeon).", "r²SCAN+rVV10 single point on a slab in our DFT code, with a search for lower electronic states, 2 runs (76 to 99 atoms): 477 to 931 s each on 16 vCPUs (AMD EPYC).", "optB88-vdW single point on a slab in our DFT code, with a search for lower electronic states, 2 runs (76 to 99 atoms): 224 to 689 s each on 16 vCPUs (AMD EPYC, Intel Xeon).", "RPBE single point on a slab in our DFT code, with a search for lower electronic states, 2 runs (76 to 99 atoms): 178 to 930 s each on 16 vCPUs (Intel Xeon).", "searches for saddles and their ends with a learned potential, and not DFT (99 atoms): 21 s on one shared H100.", "rev-vdW-DF2 relaxation of a held top in our DFT code, with the learned potential PET-MAD choosing the steps (99 atoms): 426 s on 16 vCPUs (Intel Xeon).", "rev-vdW-DF2 force constants of an adsorbate by finite differences in our DFT code, 4 runs (99 atoms): 1,694 to 3,853 s each on 16 vCPUs (AMD EPYC, Intel Xeon)."]}